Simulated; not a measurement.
{"formula": "MgTi4O8", "space_group": "F-43m", "property": "a calculation that gave no result", "of": {"calculation": "magnetocrystalline anisotropy", "settings": {"functional": "r2SCAN", "self-consistent": false}}, "method": {"name": "magnetocrystalline anisotropy, for the crystal as relaxed in r²SCAN+U (U = 1.4 eV on Ti)", "program": "dft"}, "notes": ["The remaining notes are on the crystal's structure and ground state.", "r²SCAN+U can choose the wrong magnetic order, or give one to a crystal that really has none.", "A U can give moments to a compound with one d electron that really has none, as it does the metal SrVO₃, and VO₂, whose ions really pair."], "caution": "The crystal's structure or ground state is in some doubt; see the notes after the results.", "structure": {"cell": {"a": 8.482}, "sites": [["Mg", "4a", 0, 0, 0], ["Ti", "16e", 0.3782, 0.3782, 0.3782], ["O", "16e", 0.1364, 0.1364, 0.1364], ["O", "16e", 0.6094, 0.6094, 0.6094]], "relaxed_in": "r²SCAN+U (U = 1.4 eV on Ti)", "starting_structure": "a calculated one from the Materials Project"}, "ground_state": {"method": "r²SCAN+U", "program": "dft", "energy_above_hull_meV_per_atom": 80, "magnetic_order": "antiferromagnetic"}, "notes_on_the_results": {"notes": ["The anisotropy is not settled, since r²SCAN loses the gap that the crystal has in its ground state; and since the spins' response to spin–orbit coupling could not be solved in second variation. The finest k-mesh has 140 points, with a smearing of 0.1 eV.", "The remaining notes are on the crystal's structure and ground state.", "In its magnetic order, a distortion strains the crystal by up to 0.8% and shifts atoms by up to 0.09 Å, which is averaged out in the structure that is given."]}, "run_times": {"this_calculation": ["r²SCAN single point with force-theorem magnetic anisotropy, stopped by an error (26 atoms, 60 k-points, spin-polarised): 2.3 min on 16 vCPUs (AMD EPYC).", "r²SCAN single point, 4 runs (26 atoms, spin-polarised): from 55 s (60 k-points) to 2.1 min (140 k-points) on 16 vCPUs (AMD EPYC), summing to 6.1 min.", "pymatgen, Ewald sums of magnetic dipoles: 1 s on 4 vCPUs (Intel Xeon).", "Together these used 2.2 vCPU-hours."]}}